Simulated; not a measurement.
{"formula": "ZrFeGa", "space_group": "Imma", "property": "orbital make-up of the electronic states", "method": {"name": "r²SCAN, with Löwdin's projections of the states", "program": "our DFT code", "known_error": "In our tests on 61 crystals, our DFT code and VASP agreed within 0.05 eV on a centre and 1 point on a share nine times in ten, but another choice of orbitals often changes a share by 10 to 60% of itself, and typically moves a centre by 0.1 eV, or by 0.3 for an early metal's d and 0.7 for a metal's p."}, "notes": ["Our DFT code projects the states on free atoms' orbitals, made orthogonal by Löwdin's method, and our own script averages over energy, so counts and shares are approximate.", "A shell's centre is the mean energy of the middle 80% of its filled states, over all its element's atoms, and its marks are the means around their 10% and 90% points. Its count includes its share of the bonds, so a formally empty shell has one too.", "Energies are from the Fermi level, and states are counted down to −12 eV, or −17 for Zr 4d, Ga 4s and Ga 4p. A shell may have gaps between its marks, so its centre is a mean and needn't be a level. Weight in a distant band can pull a mark far out, and the centre too.", "Densities of states are of both spins, and are converged to about 5%, except beside narrow peaks and in dips. Those at the Fermi level are averaged over about 0.1 eV, so beside a steep edge they take in its tail.", "The rest of the states lies in shells that aren't named, such as most elements' outer s, or in no orbital, as between the atoms. Most metals' empty p shells aren't projected on, so their neighbours' counts and shares take in part of that weight.", "The remaining notes are on the crystal's structure and ground state.", "r²SCAN puts the magnetic metals Cr, Fe and Co too low in energy beside many of their compounds, so one that has been made can seem unstable, most of all where that element is among its competing phases.", "r²SCAN can give a metal moments that are too large, or that the real one lacks, and can choose the wrong order."], "values": {"filled_shells": {"Zr 4d": {"electrons_per_atom": 3.1, "centre_eV": -1.96, "lower_mark_eV": -5.1, "upper_mark_eV": -0.4}, "Fe 3d": {"electrons_per_atom": 6.7, "centre_eV": -2.44, "lower_mark_eV": -3.9, "upper_mark_eV": -0.7}, "Ga 4s": {"electrons_per_atom": 1.1, "centre_eV": -7.23, "lower_mark_eV": -9.4, "upper_mark_eV": -2.9}, "Ga 4p": {"electrons_per_atom": 2.6, "centre_eV": -3.23, "lower_mark_eV": -6.9, "upper_mark_eV": -1.0}}, "states_at_the_fermi_level_per_eV_per_atom": 0.59, "mean_states_per_eV_per_atom_in_ranges_from_the_fermi_level": {"−1.5 to 0 eV": 0.88, "−0.3 to 0 eV": 0.65, "0 to 0.3 eV": 0.53, "0 to 1.5 eV": 0.73}, "shares_at_the_fermi_level_percent": {"Zr 4d": 42, "Fe 3d": 40, "Ga 4p": 10, "Ga 4s": 2, "the rest": 7}, "states_at_the_fermi_level_per_eV_per_atom_of_its_element": {"Zr 4d": 0.74, "Fe 3d": 0.7, "Ga 4s": 0.027, "Ga 4p": 0.18}}, "structure": {"cell": {"a": 5.079, "b": 5.23, "c": 7.173}, "sites": [["Zr", "4e", 0, 0.25, 0.6196], ["Fe", "4c", 0.25, 0.25, 0.25], ["Ga", "4a", 0, 0, 0]], "relaxed_in": "r²SCAN", "starting_structure": "a calculated one from the Alexandria database"}, "ground_state": {"method": "r²SCAN", "program": "our DFT code", "energy_above_hull_meV_per_atom": 68, "magnetic_order": "ferrimagnetic"}, "notes_on_the_results": {"notes": ["Within 1.5 eV of the Fermi level the density of states, per eV and atom and averaged over about 0.1 eV, is highest (1.18) at −1.35 eV. Within 1.5 eV of the Fermi level it is lowest (0.51) at +0.20 eV."]}, "run_times": {"this_property": ["Our DFT code, r²SCAN single point with density of states (6 atoms, 10×10×10 k-mesh, 18×18×18 k-mesh for the density of states, spin-polarised): 64 s on 16 vCPUs (AMD EPYC)."]}}